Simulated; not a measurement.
{"step": "Mo(C2H5)Cl3* → MoCl3* + C2H5*", "face": "Mo(110)", "about": "Part of a network of reactions for the thermal atomic layer deposition of Mo on itself. The slab was cut from the crystal at rev-vdW-DF2's lattice (a = 3.149 Å), and is 6.7 Å thick, with its lowest 50% of atoms held. In rev-vdW-DF2's tests of this slab with Cl, CO and an adatom, a finer k-mesh than the energies' moved an energy of adsorption by up to 0.03 eV (1.5%), a wider cell (where the site was the same) by 0.02 eV (0.8%), and more held layers by 0.02 eV (0.9%), where the percentages are of those energies' mean size. ", "method": "Plane-wave PAW DFT in our DFT code. rev-vdW-DF2 made the structures and vibrations, from starts that learned potentials proposed, and r²SCAN+rVV10, optB88-vdW and RPBE are single points on those structures. optB88-vdW is close kin to rev-vdW-DF2, so their agreement shows little, and RPBE has no dispersion, so it binds large fragments too weakly. A star marks what is adsorbed. Each fragment is alone in its cell on a clean face, where a film that grows is crowded and rough. Energies are electronic, with no zero-point energy unless they say so. The slab is Mo64, with its lowest 32 atoms held, in a cell of 1.12 nm² by 25 Å, with a dipole correction. Its k-mesh is 2×2 shifted for structures and 3×3 for energies, which are extrapolated from a Gaussian smearing of 0.2 eV. Each energy had a search for lower electronic states. rev-vdW-DF2's also tested for a magnet, and the other methods have spin only where it found one. Wavenumbers are with the slab held still, so by the reduced mass the stretch of a bond to one of its atoms is too low, by up to about half where that atom is much the lighter. Reactants and products are each at their lowest found, and apart, from runs that aren't among those timed here. Atoms count as bonded within 1.22 times the sum of their covalent radii plus 0.1 Å, and hollows of different stacking aren't told apart.", "search": "The learned potential PET-MAD began 36 scans and 80 guesses with the bonds half made, and refined the lowest, which it also tried at 24 other places. Another learned potential climbed from 32 copies of the lowest tops. DFT tried 1 of the lowest paths, and a lower one may exist. Moves between sites and conformers are taken to be faster than the step. One calculator jumped between all these structures, which is the likely cause of any warning on its trajectory's energy.", "known_errors": ["Against 15 barriers of small molecules on Ru, Rh, Ir and NiAl, derived from measurements (three are those of functionals that match molecular beams, one of them RPBE), the mean absolute error was 0.41 eV (46% of the mean size) in rev-vdW-DF2, 0.50 (55%) in r²SCAN+rVV10, 0.35 (39%) in optB88-vdW and 0.16 (18%) in RPBE. On average rev-vdW-DF2 put the 7 from the gas 0.56 eV (77%) too low, the 5 splittings on the surface 0.29 eV (31%) too low and the 3 recombinations 0.28 eV (22%) too high. In rev-vdW-DF2, 29 differences between them of over 0.2 eV (0.87 on average) were 58% off, and 86% had the right sign. So rev-vdW-DF2 missed our pass mark (0.2 eV and 25%, with differences under 50% off and 85% right in sign). RPBE met it. Trends between faces are barely tested. No measured case had a halogen, a precursor or a large ligand, or was on Mo or a silicide.", "In all 26 whole reactions that were checked against tabulated enthalpies (of metal halides, carbonyls and RuO₄), all four methods put the way from the gaseous precursor to the film too far uphill, by a mean 1.6 to 1.9 eV a molecule (47% to 57% of the mean size). Their spread doesn't show this error, and how it's shared among the steps is unknown.", "A random 162 steps were searched again on PET-MAD alone, about three times as hard and from another seed. In rev-vdW-DF2 its top was over 0.1 eV lower (about 14% of a typical barrier) in 24, and that much higher in 11. Only 10 of the lower ones were converged saddles that lead to the products, and those were at most 0.5 eV lower.", "As a test of the program alone, VASP made r²SCAN+rVV10 single points on the same structures for 1099 steps of smaller fragments without spin. Its barriers differed from our DFT code's by a mean 0.004 eV (0.6% of their mean size), and by at most 0.03."], "outcome": "On the lowest proposed path DFT couldn't converge this step's saddle, so the barrier is only an estimate, which may be too high or too low. The top is no stationary point: DFT relaxed it with its reacting coordinates held where PET-MAD's path was highest, and with springs on any other bond within the adsorbate that was about to part. ", "reaction_energy_eV": {"rev-vdW-DF2": 0.22, "r²SCAN+rVV10": 0.16, "optB88-vdW": 0.28, "RPBE": 0.16, "range": "0.12 eV, 59% of their mean size (0.12 eV without RPBE)", "signs": "agree"}, "in_rev-vdW-DF2": {"apart": {"Mo(C2H5)Cl3*": "Mo to 4 Mo; C to 1 Mo; H to 1 Mo; Cl to 1 Mo (×2); Cl to 3 Mo", "MoCl3*": "Mo to 3 Mo; Cl to 2 Mo (×2)", "C2H5*": "C to 3 Mo; H to 1 Mo (×3); C to 1 Mo"}, "at_the_top": {"bonds_to_the_slab_Å": {"Mo1–Mo(s)": [2.51, 2.51, 3.01, 3.01], "C2–Mo(s)": [2.32], "Cl9–Mo(s)": [2.53], "Cl10–Mo(s)": [2.54], "Cl11–Mo(s)": [2.53, 2.56, 2.89]}, "own_bonds_Å": {"Mo1–C2": 2.4, "Mo1–H4": 2.11, "C2–C5": 1.53, "Mo1–Cl9": 2.41, "Mo1–Cl10": 2.44, "Mo1–Cl11": 2.85}, "bader_charge_e": -1.48, "bader_charges_e": {"Mo1": 0.73, "C2": -0.37, "C5": 0.01, "Cl9": -0.59, "Cl10": -0.59, "Cl11": -0.6}, "work_function_eV": {"clean": 4.84, "with_it": 4.36}, "d_band_centre_of_the_bonded_atoms_when_clean_eV": -0.21, "largest_move_of_a_slab_atom_Å": 0.13, "wavenumbers_cm-1": "27i 19 74 80 111 123 136 149 170 175 192 201 206 227 255 266 306 376 511 864 942 981 1129 1159 1325 1340 1375 1431 2620 2675 2809 2870 2928", "structure_Å": "Mo1 0.00 0.00 2.02; C2 -1.77 -1.61 2.29; H3 -2.88 -1.39 2.26; H4 -1.53 -0.91 3.14; C5 -1.51 -3.03 2.79; H6 -1.62 -3.12 3.89; H7 -2.22 -3.76 2.36; H8 -0.48 -3.39 2.56; Cl9 1.82 -1.46 2.62; Cl10 -1.74 1.61 2.58; Cl11 2.19 1.83 2.06; Mo(s) -0.96 -1.35 0.13; Mo(s) -1.90 1.28 0.07; Mo(s) 1.81 -1.43 0.09; Mo(s) 0.85 1.23 0.00; Mo(s) 2.65 3.79 0.00; Mo(s) 3.64 1.17 0.06"}}, "notes": ["In rev-vdW-DF2, optB88-vdW the top lies below the reactants or the products, so the barrier is only the rise to the higher of those."], "run_times": ["a search for a fragment's poses with the learned potential PET-MAD (75 atoms): 387 s on 16 vCPUs (AMD EPYC).", "a search for a step's saddles with the learned potential PET-MAD (75 atoms): 2,376 s on 16 vCPUs (AMD EPYC).", "rev-vdW-DF2 search for a saddle and its ends in our DFT code, with the learned potential PET-MAD choosing the steps, 2 runs (75 atoms): 305 to 641 s each on 16 vCPUs (AMD EPYC, Intel Xeon).", "rev-vdW-DF2 relaxation of a slab in our DFT code (64 atoms): 29 s on 16 vCPUs (AMD EPYC).", "rev-vdW-DF2 single point on a slab in our DFT code, with a search for lower electronic states, 3 runs (64 to 75 atoms): 20 to 908 s each on 16 vCPUs (AMD EPYC, Intel Xeon).", "r²SCAN+rVV10 single point on a slab in our DFT code, with a search for lower electronic states, 2 runs (64 to 75 atoms): 166 to 226 s each on 16 vCPUs (AMD EPYC, Intel Xeon).", "optB88-vdW single point on a slab in our DFT code, with a search for lower electronic states, 2 runs (64 to 75 atoms): 41 to 147 s each on 16 vCPUs (AMD EPYC, Intel Xeon).", "RPBE single point on a slab in our DFT code, with a search for lower electronic states, 2 runs (64 to 75 atoms): 45 to 51 s each on 16 vCPUs (AMD EPYC).", "searches for saddles and their ends with a learned potential, and not DFT (75 atoms): 30 s on one shared H100.", "rev-vdW-DF2 force constants of an adsorbate by finite differences in our DFT code, 2 runs (75 atoms): 582 to 898 s each on 16 vCPUs (AMD EPYC, Intel Xeon)."]}